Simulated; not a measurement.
{"formula": "BaMnBiF", "space_group": "P4/nmm", "property": "magnetic ordering temperature, exchange couplings and magnons", "method": {"name": "r²SCAN linear response, with a classical Monte Carlo", "program": "The DFT code and UppASD 6.0.2"}, "notes": ["These values belong to the calculated collinear order, which may well not be the real one, and another order would have others.", "The spins are turned slightly, with all the electrons free to relax, and the energy is mapped on E = −Σ J e·e over pairs of unit vectors, so a positive J favours parallel spins.", "The Curie–Weiss temperature is much rougher than an ordering temperature, and can have the wrong sign where couplings compete.", "A coupling's neighbours are the number of such pairs that an atom of its first site has, on average.", "With the same couplings, quantum spins S would have mean-field and Curie–Weiss temperatures (S + 1)/S times as large as these classical ones.", "The values leave out spin–orbit coupling.", "The remaining notes are on the crystal's structure and ground state.", "Without spin–orbit coupling, the gap in r²SCAN+rVV10 of a compound of Pb, Bi or Po can be far wider than the real one, as it is in PbTe and Bi₂Te₃.", "r²SCAN+rVV10 can choose the wrong magnetic order, or give one to a crystal that really has none."], "caution": "Some of these results are doubtful; see the notes after them.", "values": {"neel_temperature_K": 179, "mean_field_temperature_K": 704, "curie_weiss_temperature_K": -1450, "model_keeps_the_order": true, "magnon_bandwidth_meV": 79, "fastest_magnon_speed_km_per_s": 23, "mean_spins_with_what_they_induce_μB": {"Mn": 4.68}, "chief_couplings": [{"pair": "Mn–Mn", "distance_Å": 3.2, "neighbours": 4, "spins": "opposed", "J_meV": -70.0}, {"pair": "Mn–Mn", "distance_Å": 4.53, "neighbours": 4, "spins": "parallel", "J_meV": -25.1}, {"pair": "Mn–Mn", "distance_Å": 6.4, "neighbours": 4, "spins": "parallel", "J_meV": 0.8}, {"pair": "Mn–Mn", "distance_Å": 9.78, "neighbours": 2, "spins": "parallel", "J_meV": -0.02}]}, "structure": {"origin_choice": 2, "cell": {"a": 4.528, "c": 9.777}, "sites": [["Ba", "2c", 0.25, 0.25, 0.358], ["Mn", "2a", 0.75, 0.25, 0], ["Bi", "2c", 0.25, 0.25, 0.8259], ["F", "2b", 0.75, 0.25, 0.5]], "relaxed_in": "r²SCAN+rVV10", "starting_structure": "a calculated one from the Open Quantum Materials Database"}, "ground_state": {"method": "r²SCAN+rVV10", "program": "dft", "energy_above_hull_meV_per_atom": null, "magnetic_order": "antiferromagnetic"}, "notes_on_the_results": {"notes": ["In this calculation it is an insulator.", "All of one atom's couplings add up to: Mn +182 meV. In such a sum each counts as positive where it favours this order. The model fades them out between 7 and 14 Å, and each sum is of the faded ones, though the chief couplings are given whole. In the model, parallel spins lie 279 meV per spin above this order, with the structure held.", "This order isn't quite stable in the model, but cooling it in UppASD finds nothing that is lower by a thousandth of its energy.", "In one direction its order has next to no stiffness, since its layers or chains are hardly coupled or since couplings cancel, and a lone layer or chain of such spins never quite orders. So the Monte Carlo's figure is only an estimate: the temperature at which the order spreads across the finite sample that was simulated, or across one of its layers. Whether and where the real crystal orders would depend on its anisotropy and on quantum fluctuations, which are left out. Couplings that oppose this order cancel 36% of those that favour it. The Monte Carlo's figure is sensitive to errors in that share.", "The magnons are from linear spin-wave theory without anisotropy. The long waves' speed in the slowest direction couldn't be settled.", "The response is on a k-mesh of 147 points, with a smearing of 0.05 eV.", "For Cr, Mn, Fe and Ni, r²SCAN's couplings are usually too strong (judging by Alaei et al., arXiv:2504.15764). Classical spins order too low, which partly hides that in the temperature.", "The remaining notes are on the crystal's structure and ground state.", "The energy above the hull isn't given, since it didn't pass our checks.", "The ground state's band gap isn't given, since it didn't pass our checks."]}, "run_times": {"this_property": ["r²SCAN single point (8 atoms, 72 k-points, spin-polarised, light settings): 20 s on 4 vCPUs (AMD EPYC).", "r²SCAN single point with exchange couplings (8 atoms, 147 k-points, spin-polarised): 88 s on 16 vCPUs (Intel Xeon).", "UppASD, classical Heisenberg Monte Carlo temperature scan with the model's ground state and spin waves (2 spins and 118 couplings per cell, supercells of some thousands of spins): 2.5 min on 2 vCPUs (AMD EPYC).", "Together these used 30 vCPU-minutes."]}}